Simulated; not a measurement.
{"formula": "PuI3", "space_group": "Cmcm", "property": "refractive index and optical absorption", "method": {"name": "r²SCAN+rVV10 by independent particles, moved to HSE06's gap, without excitons, local fields, phonons or spin–orbit coupling", "program": "dft", "known_error": "We have no test on magnets, and in our tests on 54 other crystals with direct gaps over 1.2 eV, it missed the refractive index measured below the gap by 3% on average."}, "notes": ["Spin–orbit coupling, which is left out, splits a partly filled f shell, and may change the gap and this spectrum markedly.", "The onsets share the error of HSE06's gap. We have no test on such magnets, and in our tests on four magnetic dioxides of actinides HSE06 missed the measured gap by 0.3 eV on average.", "Coordinates of k are in the reciprocal axes of the conventional cell.", "The remaining notes are on the crystal's structure and ground state.", "A partly filled 5f shell has several states in r²SCAN, and a calculation can end in one that is up to 0.1 eV per atom above the lowest, with another gap and another ranking of the magnetic orders.", "r²SCAN puts the filled 5f levels of plutonium too high and the empty ones too low, so the real gap may be much wider than r²SCAN's, as it was by 1.5 to 2 eV in our tests of three dioxides.", "r²SCAN+rVV10 can choose the wrong magnetic order, or give one to a crystal that really has none."], "caution": "Some of these results are doubtful; see the notes after them.", "values": {"refractive_index_at_long_wavelengths": 2.3, "electronic_permittivity": 5.29, "refractive_index_at_589_nm": 2.61, "refractive_index_at_589_nm_by_polarisation": {"along a": 2.74, "along b": 2.37, "along c": 2.7}, "birefringence_at_long_wavelengths": 0.183, "birefringence_at_589_nm": 0.371, "abbe_number": null, "onset_of_direct_absorption_at_1_per_μm_eV": 2.01, "onset_above_band_gap_eV": 0.03, "onset_of_direct_absorption_at_10_per_μm_eV": 2.37, "direct_absorption_at_589_nm_per_μm": 2.1, "efficiency_of_an_ideal_solar_cell_0.5_μm_thick_by_direct_absorption_percent": 21.7}, "structure": {"cell": {"a": 4.278, "b": 14.075, "c": 9.952}, "sites": [["Pu", "4c", 0, 0.2403, 0.25], ["I", "4c", 0, 0.5793, 0.25], ["I", "8f", 0, 0.1463, 0.567]], "relaxed_in": "r²SCAN+rVV10", "starting_structure": "a calculated one from the Materials Project"}, "ground_state": {"method": "r²SCAN+rVV10", "program": "dft", "energy_above_hull_meV_per_atom": 0, "magnetic_order": "ferromagnetic", "kind_of_order_is_decided_in_this_method": false}, "notes_on_the_results": {"notes": ["Every transition is moved up by 1.46 eV, which makes the least direct gap 1.99 eV, as in HSE06. That is also its band gap, to within 0.02 eV.", "The transition across r²SCAN+rVV10's least direct gap, at the zone-boundary point k = (0, 1, 0), is forbidden or nearly so: its Kane energy 2|p|²/m is under 0.01 eV. The first transition at that point whose mean Kane energy is 1 eV or more lies 1.79 eV higher.", "Some polarisation reaches 1 per μm at 1.99 eV, and at 2.15 eV all of them do, a spread of 0.16 eV. By axis, it is first reached at 1.99 eV along a, 2.13 eV along b and 2.03 eV along c.", "Up to 9 eV, the mean ε₂, smoothed, has peaks of 1.8 at 2.4 eV, 1.7 at 3.5 eV, 1.9 at 4.0 eV and 8.1 at 7.2 eV.", "Light of 589 nm lies above the direct gap, so the index there is the real part of a complex one, which we haven't tested and which can change fast with the wavelength. The mean index doesn't rise from 656 nm to 486, where it is 2.49 and 2.23, so it has no Abbe number.", "Sunlight (AM1.5G) offers 14.9 mA/cm² above the band gap of 1.99 eV, of which a film 500 nm thick on a mirror, with no reflection at its front, absorbs 14.0. With only the radiative loss of a perfect absorber with that gap, a film's efficiency would be 21.7%. That is as uncertain as the absorption near the edge.", "The shift exceeds the gap that it corrects, so the strength of the absorption near the edge is uncertain. Where that absorption is strong, the index is uncertain too, even at long wavelengths. In a magnet one shift for all transitions is crude, and those within an ion's own shell, which colour many such crystals, are missing. Its magnetic order, with its orbitals, has less symmetry than the given structure, and so adds to any difference between polarisations. Domains, or warmth, would average that part out. Local fields would lower the index and the absorption most for light polarised perpendicular to its layers. In our tests on four layered semiconductors, that index less the one within the layers was 0.2 to 0.6 too high, so a large birefringence may be half the real one, and a small one many times too small or of the wrong sign. With Pu, spin–orbit coupling could lower the edge by anything from almost nothing to about 1.2 eV, depending on which states form it. If p, d or f levels of Pu and I form a band edge, spin–orbit coupling mixes them, which can brighten a weak or forbidden transition, though not one that parity forbids, and can shrink the spread between polarisations. r²SCAN+rVV10 misplaces the f levels of Pu, so the transitions from or to them are unreliable.", "The order of its spins splits polarisations that the given structure makes alike, so the spread of the onsets is unsure, and the birefringence may owe something to that order.", "The remaining notes are on the crystal's structure and ground state.", "The ground state's moments on plutonium are the spins alone, without the orbital moments that spin–orbit coupling brings. The real moments on plutonium, and their order, may be quite different, or they may vanish.", "The magnetic order is undecided, since an order that lay near or below parallel spins in rougher runs has no final run on this structure.", "A distortion to a lower symmetry strains the crystal by up to 0.5% and shifts atoms by up to 0.02 Å, which is averaged out in the structure that is given."]}, "run_times": {"this_property": ["HSE06 single point with band energies, 2 runs (8 atoms, 30 k-points, bands at 5 k-points, spin-polarised): 5.1 to 7.7 min each on 16 vCPUs (AMD EPYC).", "PBEsol+U single point, 2 runs (8 atoms, 12 k-points, spin-polarised): 10 to 16 s each on 4 vCPUs (AMD EPYC).", "PBEsol+U search for the lowest filling of the orbitals (8 atoms, 12 k-points, spin-polarised, light settings): 3.1 min on 4 vCPUs (AMD EPYC).", "r²SCAN+rVV10 single point with independent-particle optics, 2 runs (8 atoms, 144 k-points, spin-polarised): 1.8 min (1 k-point for the optics, 39 empty bands) and 8.7 min (75 empty bands) on 16 vCPUs (AMD EPYC).", "Together these used 6.4 vCPU-hours."]}}